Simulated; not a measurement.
{"material": "amorphous Sb₄₆Sn₁₄Te₂₁S₁₉", "family": "selector and phase-change alloys", "design": {"base": "Sb", "second": "Te", "second_percent": 21, "third": "Sn", "third_percent": 14, "fourth": "S", "fourth_percent": 19}, "nominal_atomic_percent": {"S": 19.0, "Sb": 46.0, "Sn": 14.0, "Te": 21.0}, "method": "A learned potential (a NEP) cooled 6 melts of about 100 atoms (starting temperature 1200 K) at 0.7 to 2.1 K/ps, under 0.3 GPa, and another, PET-MAD, annealed them. r²SCAN+rVV10 then relaxed each glass's atoms and volume at 0 K. The melts were cooled under a load, which was chosen to bring six trial glasses near their measured densities. So fast a quench leaves more disorder than a real glass has, and the composition may really crystallise or unmix. The cells were relaxed in r²SCAN+rVV10 at one k-point, without spin, first by VASP and then more tightly by our DFT code, which moved a cell's atoms by up to 1.14 Å. The density, the neighbours, the spectrum and HSE06's levels are our DFT code's, of the cells as it left them. The moduli, the formation energy and any dielectric constant are VASP's, of the cells as VASP had left them. A cell counts as relaxed if no force is over 0.15 eV/Å. A learned potential proposes how the ions follow a strain or a field, and directions in which it slides are pinned. That can leave one cell's modulus a fifth too high. The moduli are Voigt's averages, an upper bound. Neighbours are counted within 0.4 Å of the sum of their covalent radii but not across four-membered rings, and their means are over the atoms. The mean bond length averages each kind of bond's median. The formation energy is from the elements' crystals and molecules, whose runs had their own cutoff and k-meshes, with no correction. The electrons' responses are plain r²SCAN's. The spectrum is our DFT code's, of independent electrons on a 2×2×2 mesh, with the empty bands raised by HSE06's shift. Tauc's line is fitted where α is 100,000 to 400,000 per cm. The index is at 1550 nm, from that spectrum alone. The index leaves out the defects' absorption, below the Tauc gap or under 0.25 eV in r²SCAN. A nearly gapless cell's index can be a fifth from the others'. In plain r²SCAN the mean gap of the cells is 0.44 eV at Γ, but 0.21 eV on the spectrum's mesh, so a gap at Γ can overstate a cell's band gap.", "check_against_measurements": {"summary": "Against measurements on chalcogenide films and glasses, this method's mean error, and its root-mean-square error in a change, were: density 3% low and 4% (32 cases, and 1 with no value); Young's modulus 14% low and 20% (32 cases); index 7% high and 11% (18 cases); dielectric constant κ 4% high and 24% (8 cases, and 2 with no value); Tauc gap 22% low and 29% (27 cases). Over amorphous materials of all sorts, they were 1% high and 2% for 50 bond lengths, and 1% high and 13% for 53 coordination numbers. Between like materials the Tauc gap did no better than predicting no change. There were too few cases to judge dielectric constant κ. No formation energy or thermal conductivity was compared. The check didn't have our DFT code's relaxation, spectra and levels, so the errors with those are untested.", "properties": {"density": {"bar": "met", "least_change_taken_as_resolved": "10%"}, "Young's modulus": {"bar": "missed, with an error in a change of 20%, against a bar of 13% and 44% for predicting no change", "least_change_taken_as_resolved": "22%"}, "refractive index": {"bar": "missed, with an error in a change of 11%, against a bar of 3.5% and 22% for predicting no change", "least_change_taken_as_resolved": "13%"}, "mean bond length": {"bar": "missed, with an error in a change of 2.7% among films, against a bar of 2% and 22% for predicting no change", "least_change_taken_as_resolved": "4%"}, "mean coordination number": {"bar": "missed, with an error in a change of 13% (15% among films), against a bar of 10% and 69% for predicting no change", "least_change_taken_as_resolved": "17%"}}, "failed": {"Tauc gap, between like materials": "an error in a change of 29%, against a bar of 9% and 24% for predicting no change"}}, "density_g_per_cm3": {"mean": 5.606, "standard_error": 0.015, "cells": 6}, "youngs_modulus_gpa": null, "refractive_index": {"mean": 5.019, "standard_error": 0.091, "cells": 6}, "tauc_gap_ev": {"mean": 0.455, "standard_error": 0.033, "cells": 6}, "mean_coordination": {"mean": 2.853, "standard_error": 0.025, "cells": 6}, "mean_bond_length_angstrom": {"mean": 2.806, "standard_error": 0.005, "cells": 6}, "formation_energy_ev_per_atom": {"mean": -0.073, "standard_error": 0.001, "cells": 6}, "reuss_lower_bound_on_youngs_modulus_gpa": null, "neighbours": {"S": {"Sb": {"number": 1.114, "median_distance_angstrom": 2.5}, "Sn": {"number": 1.36, "median_distance_angstrom": 2.635}}, "Sb": {"S": {"number": 0.46, "median_distance_angstrom": 2.5}, "Sb": {"number": 1.87, "median_distance_angstrom": 2.91}, "Sn": {"number": 0.072, "median_distance_angstrom": 3.018}, "Te": {"number": 0.75, "median_distance_angstrom": 2.887}}, "Sn": {"S": {"number": 1.845, "median_distance_angstrom": 2.635}, "Sb": {"number": 0.238, "median_distance_angstrom": 3.018}, "Te": {"number": 1.048, "median_distance_angstrom": 3.006}}, "Te": {"Sb": {"number": 1.643, "median_distance_angstrom": 2.887}, "Sn": {"number": 0.698, "median_distance_angstrom": 3.006}}}, "spectrum": {"note": "Near and below the gap it includes the defect states that so fast a quench leaves. There one cell's transition can dominate, and so coarse a mesh can exaggerate it. Points that those lowest transitions dominate are left out.", "photon_energy_ev": [1.0, 1.5, 2.0, 2.5, 3.0, 3.5], "epsilon_2": [11.212, 16.971, 19.679, 20.504, 19.224, 16.569]}, "each_cells_hse06_gap_between_levels_at_gamma_ev": [0.425, 0.696, 0.582, 0.63, 0.492, 0.804], "hse06_shift_of_the_spectrum_ev": 0.221, "each_cells_refractive_index": [5.107, 4.653, 4.905, 5.27, 5.218, 4.979], "notes_on_the_results": {"why_null": "Values of youngs_modulus_gpa and reuss_lower_bound_on_youngs_modulus_gpa that aren't known to be sound are left out.", "remarks": ["3 of the 6 melts showed Bragg peaks at first, and ended amorphous only when cooled again, faster.", "Cell 1 gave no response to a field. As VASP had left it, its Born charges missed their sum rule by over 0.1 e an atom, as a stalled run's can, and it is left out.", "Cell 2 gave no response to a field. The electrons didn't reach self-consistency.", "Cell 3 gave no response to a field. As VASP had left it, its gap in r²SCAN is under 0.25 eV, which is too narrow for a finite field.", "Cell 4 gave no response to a field. The electrons didn't reach self-consistency.", "HSE06's highest filled and lowest empty levels at Γ may be a defect's.", "HSE06's shift is how much further apart it puts the six levels on each side of the gap, on average, than r²SCAN does.", "Tauc's line is fitted to the cells' mean r²SCAN spectrum of independent electrons, raised by HSE06's shift, where α is 100,000 to 400,000 cm⁻¹.", "The cells that have a spectrum have a mean density of 5.606 g/cm³.", "These cells' mean spectrum absorbs at the index's wavelength (α is about 70,000 cm⁻¹), so that figure is the real part."]}, "run_times": ["melt and quench on a learned NEP in LAMMPS, and an anneal on PET-MAD-S 1.6, 6 runs (100 atoms): 900 to 1,447 s each on 4 vCPUs (AMD EPYC).", "r²SCAN+rVV10 relaxation in our DFT code, 6 runs (100 atoms): 83 to 310 s each on 8 vCPUs (AMD EPYC, Intel Xeon).", "r²SCAN optical spectrum and HSE06 levels in our DFT code, 6 runs (100 atoms): 139 to 177 s each on 16 vCPUs (AMD EPYC, Intel Xeon)."]}